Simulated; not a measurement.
{"formula": "Fe4RhPd4", "space_group": "I4/mmm", "property": "plasma frequency and Fermi velocity", "method": {"name": "r²SCAN", "program": "The DFT code and BoltzTraP2 26.3.1", "known_error": "In our tests on 28 metals, its plasma frequencies missed the measured ones by 13% in the median and were mostly too high, most of all in the magnets Fe and FeSn, at 1.7 and 2.6 times the measured."}, "notes": ["BoltzTraP2 interpolated the bands from 383 irreducible k-points. The sums over the Fermi surface are at 300 K, without spin–orbit coupling. The plasma frequency is Drude's, unscreened. All electrons are taken to have one mean free path λ, which isn't calculated. Correlations that make electrons heavier are left out.", "These are the figures of the magnetic order that is given, and can change much with that order.", "The remaining notes are on the crystal's structure and ground state.", "r²SCAN puts the magnetic metals Cr, Fe and Co too low in energy beside many of their compounds, so one that has been made can seem unstable, most of all where that element is among its competing phases.", "r²SCAN can give a metal moments that are too large, or that the real one lacks, and can choose the wrong order."], "caution": "The crystal's structure or ground state is in some doubt; see the notes after the results.", "values": {"plasma_frequency_eV": 5.54, "rms_fermi_velocity_1e5_m_per_s": 5.97, "resistivity_times_mean_free_path_1e-16_ohm_m2": 12.8, "lowest_plasma_frequency_eV": 5.28, "highest_plasma_frequency_eV": 5.67, "resistivity_times_mean_free_path_along_best_axis_1e-16_ohm_m2": 12.6, "resistivity_times_mean_free_path_along_worst_axis_1e-16_ohm_m2": 13.3, "spin_polarisation_of_current_percent": 76}, "structure": {"cell": {"a": 7.865, "c": 4.028}, "sites": [["Fe", "8i", 0.3336, 0, 0], ["Rh", "2a", 0, 0, 0], ["Pd", "8h", 0.3298, 0.3298, 0]], "relaxed_in": "r²SCAN", "starting_structure": "a calculated one from the Alexandria database"}, "ground_state": {"method": "r²SCAN", "program": "dft", "energy_above_hull_meV_per_atom": 87, "magnetic_order": "ferromagnetic"}, "notes_on_the_results": {"notes": ["The plasma frequency is 5.67 eV in the ab plane and 5.28 along c, with a root mean square of 5.54.", "The resistivity times λ is 12.6 × 10⁻¹⁶ Ω m² in the ab plane and 13.3 along c, with a harmonic mean of 12.8.", "The mean plasma frequency is 5.20 eV for the majority spin and 1.92 eV for the minority spin, which add in squares. In these sums the two spins have 0.13 and 0.33 states per eV and atom, with root-mean-square velocities of 10.5 and 2.45 × 10⁵ m/s. With one relaxation time, the current's spin polarisation is 76%, in favour of the majority spin.", "The remaining notes are on the crystal's structure and ground state.", "The ground state leaves out spin–orbit coupling, which is strong on Rh, and can change or remove the moments, and with them the order and any gap."]}, "run_times": {"this_property": ["r²SCAN single point with band energies, 5 runs (9 atoms, 768 k-points, spin-polarised): from 18 s (bands at 320 k-points) to 38 s (bands at 383 k-points) on 16 vCPUs, summing to 2.2 min.", "BoltzTraP2, band interpolation and Boltzmann transport, 3 runs (9 atoms, 14 bands): from 29 s (383 irreducible k-points) to 35 s (195 irreducible k-points) on 4 vCPUs (Intel Xeon), summing to 95 s.", "Together these used 42 vCPU-minutes."]}}